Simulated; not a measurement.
{"formula": "ScCu4Sn", "space_group": "F-43m", "property": "surface energy and work function", "of": {"face": "(1 1 1)", "terminations": ["Sn, with Cu at 0.51 Å beneath it as cut", "3 Cu, with Sc at 1.52 Å beneath it as cut"]}, "method": {"name": "r²SCAN on a slab", "program": "dft", "known_error": "In our r²SCAN tests, work functions were 0.2 eV too low on average and up to 0.7 (37 faces of 16 crystals), and five elements' mean surface energies within 21% of measurement; compounds' are untested."}, "notes": ["The surface stress is rough: in our test on one face of a metal, it went from 0.8 to 1.9 N/m with the mesh and the thickness.", "The cut breaks 27.9 Cu–Sn (2.92 Å), 14.0 Cu–Cu (2.50 Å), 14.0 Sc–Cu (2.92 Å) and 4.7 Sc–Sn (3.05 Å) bonds per nm², for the two new faces together.", "The slab's two sides differ, so its energy and stress are their means, and any pair of numbers is in the order of the terminations.", "The slab is bare and stoichiometric. A learned potential (PET-OMat) chose its cut and starting positions, from which r²SCAN relaxed it, with its middle held. A reconstruction may have been missed, and no other thickness was tried.", "The values leave out spin–orbit coupling."], "values": {"mean_surface_energy_J_per_m2": 0.92, "work_function_eV": [4.35, 5.09], "mean_tensile_surface_stress_averaged_over_directions_N_per_m": 3.2, "outer_atoms_move_out_from_slab_middle_A": [{"Sn": -0.09}, {"Cu": 0.07}]}, "structure": {"cell": {"a": 7.041}, "sites": [["Sc", "4a", 0, 0, 0], ["Cu", "16e", 0.6255, 0.6255, 0.6255], ["Sn", "4c", 0.25, 0.25, 0.25]], "relaxed_in": "r²SCAN", "starting_structure": "a calculated one from the Materials Project", "slab": {"atoms": 24, "thickness_A": 16.3, "surface_cell": {"a": 4.98, "b": 4.98, "gamma": 120.0}}}, "ground_state": {"method": "r²SCAN", "program": "dft", "energy_above_hull_meV_per_atom": 98, "magnetic_order": "none"}, "run_times": {"this_property": ["The learned potential PET-OMat, first guess at the structure, which DFT may not use (6 atoms): 7 s on 4 vCPUs (AMD EPYC).", "The learned potential PET-OMat, screening and relaxations of candidate slabs, 3 runs (at most 112 atoms): from 35 s (1 face) to 2.6 min (7 faces) on 16 vCPUs, summing to 3.9 min.", "r²SCAN relaxation in a fixed cell (24 atoms, 64 k-points, cell with vacuum, 5 steps): 89 s on 4 vCPUs (Intel Xeon Platinum 8488C).", "r²SCAN relaxation in a fixed cell, 4 runs (cell with vacuum): from 51 s (24 atoms, 64 k-points, 4 steps) to 99 s (30 atoms, 48 k-points, 5 steps) on 16 vCPUs (Intel Xeon), summing to 5.5 min.", "r²SCAN single point, 5 runs: from 86 s (6 atoms, 1,936 k-points) to 4.2 min (12 atoms, 1,216 k-points) on 4 vCPUs (Intel Xeon), summing to 11 min.", "r²SCAN single point, 4 runs (cell with vacuum): from 31 s (24 atoms, 121 k-points) to 1.9 min (30 atoms, 88 k-points) on 16 vCPUs (Intel Xeon), summing to 5.3 min.", "Together these used 4.8 vCPU-hours.", "These runs were for 5 cuts of its faces together."]}}